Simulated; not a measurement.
{"formula": "YCuGe2", "space_group": "P2_1/m", "property": "Bader charges", "method": {"name": "r²SCAN, with Bader's analysis of the density", "program": "our DFT code", "known_error": "In our tests on over 100 crystals, our DFT code's and VASP's mean charges of an element differed by 0.01 e in the median, and by about 0.3 e at most, in perchlorates, where our DFT code's match a calculation with all the electrons."}, "notes": ["Sites are numbered by element in the order of the structure's list, and are given only where an element's atoms differ by 0.05 e or more.", "A Bader charge is not an oxidation state: in a salt it's usually smaller, and in an alloy it also counts how the atoms share the space.", "Our own script averages the atoms' charges, and gives any maximum of the density on a bond between two like atoms of a non-metal or metalloid to those atoms.", "Electrons between the atoms, as in an electride, count as an atom's unless the density has a maximum there."], "caution": "The crystal's structure or ground state is in some doubt; see the notes after the results.", "values": {"mean_charges_e": {"Y": 1.68, "Cu": -0.24, "Ge": -0.72}, "charges_of_unlike_sites_e": {"Ge1": -0.65, "Ge2": -0.79}, "mean_basin_volumes_Å3": {"Y": 16.0, "Cu": 14.3, "Ge": 21.8}}, "structure": {"cell": {"a": 4.226, "b": 4.132, "c": 8.704, "beta": 103.28}, "sites": [["Y", "2e", 0.1199, 0.25, 0.2187], ["Cu", "2e", 0.8079, 0.25, 0.4969], ["Ge", "2e", 0.3744, 0.25, 0.6456], ["Ge", "2e", 0.3719, 0.25, 0.9324]], "relaxed_in": "r²SCAN", "starting_structure": "a calculated one from the Alexandria database"}, "ground_state": {"method": "r²SCAN", "program": "our DFT code", "energy_above_hull_meV_per_atom": 64, "magnetic_order": "none"}, "notes_on_the_results": {"notes": ["The remaining notes are on the crystal's structure and ground state.", "Another structure of this formula, one built by analogy in space group Cmcm, lies 15 meV per atom below the crystal."]}, "run_times": {"this_property": ["Our DFT code, r²SCAN single point with Bader charges (8 atoms, 576 k-points): 14 s on 16 vCPUs (Intel Xeon)."]}}